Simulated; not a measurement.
{"formula": "Sc2Ti2O5S2", "space_group": "I4/mmm", "property": "Bader charges", "method": {"name": "r²SCAN, with Bader's analysis of the density", "program": "our DFT code", "known_error": "In our tests on over 100 crystals, our DFT code's and VASP's mean charges of an element differed by 0.01 e in the median, and by about 0.3 e at most, in perchlorates, where our DFT code's match a calculation with all the electrons."}, "notes": ["Sites are numbered by element in the order of the structure's list, and are given only where an element's atoms differ by 0.05 e or more.", "A Bader charge is not an oxidation state: in a salt it's usually smaller, and in an alloy it also counts how the atoms share the space.", "Our own script averages the atoms' charges, and gives any maximum of the density on a bond between two like atoms of a non-metal or metalloid to those atoms."], "structure": {"cell": {"a": 3.661, "c": 22.464}, "sites": [["Sc", "4e", 0, 0, 0.3312], ["Ti", "4e", 0, 0, 0.0803], ["O", "2a", 0, 0, 0], ["O", "8g", 0, 0.5, 0.1046], ["S", "4e", 0, 0, 0.2088]], "relaxed_in": "r²SCAN", "starting_structure": "a calculated one from the Alexandria database"}, "values": {"mean_charges_e": {"Sc": 1.98, "Ti": 2.33, "O": -1.24, "S": -1.21}, "charges_of_unlike_sites_e": {"O1": -1.13, "O2": -1.27}, "mean_basin_volumes_Å3": {"Sc": 9.4, "Ti": 7.2, "O": 14.2, "S": 22.3}}, "ground_state": {"method": "r²SCAN", "program": "our DFT code", "energy_above_hull_meV_per_atom": 64, "magnetic_order": "none"}, "notes_on_the_results": {"notes": ["The remaining notes are on the crystal's structure and ground state.", "At its size, the gap in r²SCAN is typically 20 to 40% too narrow, by our tests, and can be under half the real one."]}, "run_times": {"this_property": ["Our DFT code, r²SCAN single point with Bader charges (11 atoms, 256 k-points): 16 s on 4 vCPUs (AMD EPYC)."]}}